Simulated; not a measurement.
{"series": "On LiF(100), M(NMe₂)₃ hands one NMe₂ to one Li atom, and leaves with one of the surface's halogen atoms", "what_changes": "the central atom M", "about": "These values are gathered from the members' own records, and the series may have further members that aren't given here. A pair of members is compared in the methods that have both. The methods disagree on it if two put it in opposite orders, each by more than any stated margin, and it's otherwise too close to tell if one is within that margin. Signs are counted likewise. A percentage is null where the mean size is within the margin. Agreement between methods doesn't show that they're right.", "quantities": [{"quantity": "the barrier from the lowest earlier minimum on the surface to the saddle, in eV", "methods_and_checks": ["A model of a step in thermal atomic layer etching. Materials and reagents are varied systematically, so this pair needn't be a known or workable etch. A star marks what is bound to the surface. Each gas is the one written molecule, though some would condense or form dimers, as those of Al and Ga do strongly. Plane-wave PAW DFT on slabs in the DFT code, with no zero-point terms. A learned potential proposed the structures, r²SCAN+rVV10 converged them, and any other method is a single point on those. This sort missed our check against the temperatures at which chlorosilanes begin to exchange Cl for F on fluoride powders, which tests only an order. Over 14 cases, the path's highest point over the free reagent in r²SCAN+rVV10 put 16 of 22 like pairs (73%) in the measured order, where the mark was 75% and chance gives 50%. No other reagent or sort of surface was tested. Si(CH₃)₄, which doesn't react, lay above SiCl₄ on 5 of the 5 fluorides that have both values, where the mark was 5 of 6. No single step's measured barrier was found. RPBE has no dispersion term, so can put a state that dispersion binds, as it does a large adsorbed molecule, far too high. The methods' agreement is therefore also counted without it. A search with twice the effort and another seed led DFT to a highest saddle or a product over 0.1 eV lower in 8 of 28 repeated cases (by up to 1.19 eV), and to another sort of outcome in 3. On bare oxides alone, it found a lower one in 4 of 7. "], "members": [{"member": "Al", "note": "F* + Al(NMe₂)₃ → NMe₂* + AlF(NMe₂)₂. NMe₂ is dimethylamide. Al goes to a bridging F of the same Li atom. The path also pulls the metal atom from its site. The Al–F bond is already made at the path's start, and its forming may have a barrier. In r²SCAN+rVV10 this path's own products lie 1.7 eV above the saddle. A second try's path, which wasn't taken, has its top 0.1 eV lower in r²SCAN+rVV10, so there may be an easier way. Its own record lists a doubt. Its saddle is very loose, or another motion's.", "r²SCAN+rVV10": 2.54, "HSE06-D3(BJ)": 2.49, "rev-vdW-DF2": 2.4, "RPBE": 2.17, "ωB97M-V": 2.58}, {"member": "B", "note": "F* + B(NMe₂)₃ → NMe₂* + BF(NMe₂)₂. NMe₂ is dimethylamide. B goes to a bridging F of the same Li atom. A learned potential found a lower route with no saddle. The path also pulls the metal atom from its site. In r²SCAN+rVV10 this path's own products lie 0.8 eV above the saddle. Its own record lists a doubt. Its saddle is very loose, or another motion's.", "r²SCAN+rVV10": 2.92, "HSE06-D3(BJ)": 2.98, "rev-vdW-DF2": 2.83, "RPBE": 2.94, "ωB97M-V": 2.94}, {"member": "Ga", "note": "F* + Ga(NMe₂)₃ → NMe₂* + GaF(NMe₂)₂. NMe₂ is dimethylamide. Ga goes to a bridging F that isn't bonded to that Li atom. The path rises with no saddle."}], "agreement": {"margin": 0.03, "all methods but RPBE": {"on_each_member's_sign": {"agree": 2, "disagree": 0}, "on_each_pair's_order": {"agree": 1, "disagree": 0}}, "all methods": {"on_each_member's_sign": {"agree": 2, "disagree": 0}, "on_each_pair's_order": {"agree": 1, "disagree": 0}}, "HSE06-D3(BJ) against r²SCAN+rVV10": {"on_each_member's_sign": {"agree": 2, "disagree": 0}, "on_each_pair's_order": {"agree": 1, "disagree": 0}, "mean_difference": 0.005, "mean_absolute_difference_as_percent_of_the_mean_size": 2.0, "mean_absolute_difference_in_changes_between_members_as_percent_of_their_mean_size": 28.9}, "rev-vdW-DF2 against r²SCAN+rVV10": {"on_each_member's_sign": {"agree": 2, "disagree": 0}, "on_each_pair's_order": {"agree": 1, "disagree": 0}, "mean_difference": -0.115, "mean_absolute_difference_as_percent_of_the_mean_size": 4.2, "mean_absolute_difference_in_changes_between_members_as_percent_of_their_mean_size": 13.2}, "ωB97M-V against r²SCAN+rVV10": {"on_each_member's_sign": {"agree": 2, "disagree": 0}, "on_each_pair's_order": {"agree": 1, "disagree": 0}, "mean_difference": 0.03, "mean_absolute_difference_as_percent_of_the_mean_size": 1.1, "mean_absolute_difference_in_changes_between_members_as_percent_of_their_mean_size": 5.3}, "RPBE against r²SCAN+rVV10": {"on_each_member's_sign": {"agree": 2, "disagree": 0}, "on_each_pair's_order": {"agree": 1, "disagree": 0}, "mean_difference": -0.175, "mean_absolute_difference_as_percent_of_the_mean_size": 7.1, "mean_absolute_difference_in_changes_between_members_as_percent_of_their_mean_size": 102.6}}}, {"quantity": "the saddle's energy from the gas, in eV", "methods_and_checks": ["A model of a step in thermal atomic layer etching. Materials and reagents are varied systematically, so this pair needn't be a known or workable etch. A star marks what is bound to the surface. Each gas is the one written molecule, though some would condense or form dimers, as those of Al and Ga do strongly. Plane-wave PAW DFT on slabs in the DFT code, with no zero-point terms. A learned potential proposed the structures, r²SCAN+rVV10 converged them, and any other method is a single point on those. This sort missed our check against the temperatures at which chlorosilanes begin to exchange Cl for F on fluoride powders, which tests only an order. Over 14 cases, the path's highest point over the free reagent in r²SCAN+rVV10 put 16 of 22 like pairs (73%) in the measured order, where the mark was 75% and chance gives 50%. No other reagent or sort of surface was tested. Si(CH₃)₄, which doesn't react, lay above SiCl₄ on 5 of the 5 fluorides that have both values, where the mark was 5 of 6. No single step's measured barrier was found. RPBE has no dispersion term, so can put a state that dispersion binds, as it does a large adsorbed molecule, far too high. The methods' agreement is therefore also counted without it. A search with twice the effort and another seed led DFT to a highest saddle or a product over 0.1 eV lower in 8 of 28 repeated cases (by up to 1.19 eV), and to another sort of outcome in 3. On bare oxides alone, it found a lower one in 4 of 7. "], "members": [{"member": "Al", "note": "F* + Al(NMe₂)₃ → NMe₂* + AlF(NMe₂)₂. NMe₂ is dimethylamide. Al goes to a bridging F of the same Li atom. The path also pulls the metal atom from its site. The Al–F bond is already made at the path's start, and its forming may have a barrier. In r²SCAN+rVV10 this path's own products lie 1.7 eV above the saddle. A second try's path, which wasn't taken, has its top 0.1 eV lower in r²SCAN+rVV10, so there may be an easier way. Its own record lists a doubt. Its saddle is very loose, or another motion's.", "r²SCAN+rVV10": 1.09, "HSE06-D3(BJ)": 0.7, "rev-vdW-DF2": 1.26, "RPBE": 2.37, "ωB97M-V": 1.16}, {"member": "B", "note": "F* + B(NMe₂)₃ → NMe₂* + BF(NMe₂)₂. NMe₂ is dimethylamide. B goes to a bridging F of the same Li atom. A learned potential found a lower route with no saddle. The path also pulls the metal atom from its site. In r²SCAN+rVV10 this path's own products lie 0.8 eV above the saddle. Its own record lists a doubt. Its saddle is very loose, or another motion's.", "r²SCAN+rVV10": 2.37, "HSE06-D3(BJ)": 2.15, "rev-vdW-DF2": 2.4, "RPBE": 3.35, "ωB97M-V": 2.4}, {"member": "Ga", "note": "F* + Ga(NMe₂)₃ → NMe₂* + GaF(NMe₂)₂. NMe₂ is dimethylamide. Ga goes to a bridging F that isn't bonded to that Li atom. The path rises with no saddle."}], "agreement": {"margin": 0.03, "all methods but RPBE": {"on_each_member's_sign": {"agree": 2, "disagree": 0}, "on_each_pair's_order": {"agree": 1, "disagree": 0}}, "all methods": {"on_each_member's_sign": {"agree": 2, "disagree": 0}, "on_each_pair's_order": {"agree": 1, "disagree": 0}}, "HSE06-D3(BJ) against r²SCAN+rVV10": {"on_each_member's_sign": {"agree": 2, "disagree": 0}, "on_each_pair's_order": {"agree": 1, "disagree": 0}, "mean_difference": -0.305, "mean_absolute_difference_as_percent_of_the_mean_size": 17.6, "mean_absolute_difference_in_changes_between_members_as_percent_of_their_mean_size": 13.3}, "rev-vdW-DF2 against r²SCAN+rVV10": {"on_each_member's_sign": {"agree": 2, "disagree": 0}, "on_each_pair's_order": {"agree": 1, "disagree": 0}, "mean_difference": 0.1, "mean_absolute_difference_as_percent_of_the_mean_size": 5.8, "mean_absolute_difference_in_changes_between_members_as_percent_of_their_mean_size": 10.9}, "ωB97M-V against r²SCAN+rVV10": {"on_each_member's_sign": {"agree": 2, "disagree": 0}, "on_each_pair's_order": {"agree": 1, "disagree": 0}, "mean_difference": 0.05, "mean_absolute_difference_as_percent_of_the_mean_size": 2.9, "mean_absolute_difference_in_changes_between_members_as_percent_of_their_mean_size": 3.1}, "RPBE against r²SCAN+rVV10": {"on_each_member's_sign": {"agree": 2, "disagree": 0}, "on_each_pair's_order": {"agree": 1, "disagree": 0}, "mean_difference": 1.13, "mean_absolute_difference_as_percent_of_the_mean_size": 65.3, "mean_absolute_difference_in_changes_between_members_as_percent_of_their_mean_size": 23.4}}}, {"quantity": "the adsorption energy, in eV", "methods_and_checks": ["A model of a step in thermal atomic layer etching. Materials and reagents are varied systematically, so this pair needn't be a known or workable etch. A star marks what is bound to the surface. Each gas is the one written molecule, though some would condense or form dimers, as those of Al and Ga do strongly. Plane-wave PAW DFT on slabs in the DFT code, with no zero-point terms. A learned potential proposed the structures, r²SCAN+rVV10 converged them, and any other method is a single point on those. This sort missed our check against the temperatures at which chlorosilanes begin to exchange Cl for F on fluoride powders, which tests only an order. Over 14 cases, the path's highest point over the free reagent in r²SCAN+rVV10 put 16 of 22 like pairs (73%) in the measured order, where the mark was 75% and chance gives 50%. No other reagent or sort of surface was tested. Si(CH₃)₄, which doesn't react, lay above SiCl₄ on 5 of the 5 fluorides that have both values, where the mark was 5 of 6. No single step's measured barrier was found. RPBE has no dispersion term, so can put a state that dispersion binds, as it does a large adsorbed molecule, far too high. The methods' agreement is therefore also counted without it. A search with twice the effort and another seed led DFT to a highest saddle or a product over 0.1 eV lower in 8 of 28 repeated cases (by up to 1.19 eV), and to another sort of outcome in 3. On bare oxides alone, it found a lower one in 4 of 7. "], "members": [{"member": "Al", "note": "F* + Al(NMe₂)₃ → NMe₂* + AlF(NMe₂)₂. NMe₂ is dimethylamide. The gas is bound as an adduct, by its Al to the surface's F. Its own record lists a doubt.", "r²SCAN+rVV10": -1.45, "HSE06-D3(BJ)": -1.79, "rev-vdW-DF2": -1.14, "RPBE": 0.2, "ωB97M-V": -1.42}, {"member": "B", "note": "F* + B(NMe₂)₃ → NMe₂* + BF(NMe₂)₂. NMe₂ is dimethylamide. Its own record lists a doubt.", "r²SCAN+rVV10": -0.55, "HSE06-D3(BJ)": -0.84, "rev-vdW-DF2": -0.43, "RPBE": 0.4, "ωB97M-V": -0.54}, {"member": "Ga", "note": "F* + Ga(NMe₂)₃ → NMe₂* + GaF(NMe₂)₂. NMe₂ is dimethylamide. The gas is bound as an adduct, by its Ga to the surface's F. Its own record lists a doubt.", "r²SCAN+rVV10": -1.11, "HSE06-D3(BJ)": -1.41, "rev-vdW-DF2": -0.78, "RPBE": 0.61, "ωB97M-V": -1.09}], "agreement": {"margin": 0.03, "all methods but RPBE": {"on_each_member's_sign": {"agree": 3, "disagree": 0}, "on_each_pair's_order": {"agree": 3, "disagree": 0}}, "all methods": {"on_each_member's_sign": {"agree": 0, "disagree": 3}, "on_each_pair's_order": {"agree": 2, "disagree": 1}}, "HSE06-D3(BJ) against r²SCAN+rVV10": {"on_each_member's_sign": {"agree": 3, "disagree": 0}, "on_each_pair's_order": {"agree": 3, "disagree": 0}, "mean_difference": -0.31, "mean_absolute_difference_as_percent_of_the_mean_size": 29.9, "mean_absolute_difference_in_changes_between_members_as_percent_of_their_mean_size": 5.6}, "rev-vdW-DF2 against r²SCAN+rVV10": {"on_each_member's_sign": {"agree": 3, "disagree": 0}, "on_each_pair's_order": {"agree": 3, "disagree": 0}, "mean_difference": 0.253, "mean_absolute_difference_as_percent_of_the_mean_size": 24.4, "mean_absolute_difference_in_changes_between_members_as_percent_of_their_mean_size": 23.3}, "ωB97M-V against r²SCAN+rVV10": {"on_each_member's_sign": {"agree": 3, "disagree": 0}, "on_each_pair's_order": {"agree": 3, "disagree": 0}, "mean_difference": 0.02, "mean_absolute_difference_as_percent_of_the_mean_size": 1.9, "mean_absolute_difference_in_changes_between_members_as_percent_of_their_mean_size": 2.2}, "RPBE against r²SCAN+rVV10": {"on_each_member's_sign": {"agree": 0, "disagree": 3}, "on_each_pair's_order": {"agree": 2, "disagree": 1}, "mean_difference": 1.44, "mean_absolute_difference_as_percent_of_the_mean_size": 138.9, "mean_absolute_difference_in_changes_between_members_as_percent_of_their_mean_size": 85.6}}}, {"quantity": "the reaction energy, in eV", "methods_and_checks": ["A model of a step in thermal atomic layer etching. Materials and reagents are varied systematically, so this pair needn't be a known or workable etch. A star marks what is bound to the surface. Each gas is the one written molecule, though some would condense or form dimers, as those of Al and Ga do strongly. Plane-wave PAW DFT on slabs in the DFT code, with no zero-point terms. A learned potential proposed the structures, r²SCAN+rVV10 converged them, and any other method is a single point on those. This sort missed our check against the temperatures at which chlorosilanes begin to exchange Cl for F on fluoride powders, which tests only an order. Over 14 cases, the path's highest point over the free reagent in r²SCAN+rVV10 put 16 of 22 like pairs (73%) in the measured order, where the mark was 75% and chance gives 50%. No other reagent or sort of surface was tested. Si(CH₃)₄, which doesn't react, lay above SiCl₄ on 5 of the 5 fluorides that have both values, where the mark was 5 of 6. No single step's measured barrier was found. RPBE has no dispersion term, so can put a state that dispersion binds, as it does a large adsorbed molecule, far too high. The methods' agreement is therefore also counted without it. A search with twice the effort and another seed led DFT to a highest saddle or a product over 0.1 eV lower in 8 of 28 repeated cases (by up to 1.19 eV), and to another sort of outcome in 3. On bare oxides alone, it found a lower one in 4 of 7. "], "members": [{"member": "Al", "note": "F* + Al(NMe₂)₃ → NMe₂* + AlF(NMe₂)₂. NMe₂ is dimethylamide. The surface after is in the lowest form that was found with the ligand on that atom, and not the path's own. Its own record lists a doubt.", "r²SCAN+rVV10": 1.82, "rev-vdW-DF2": 1.79, "RPBE": 1.87, "HSE06-D3(BJ)": 1.68, "ωB97M-V": 1.81}, {"member": "B", "note": "F* + B(NMe₂)₃ → NMe₂* + BF(NMe₂)₂. NMe₂ is dimethylamide. The surface after is in the lowest form that was found with the ligand on that atom, and not the path's own. Its own record lists a doubt.", "r²SCAN+rVV10": 2.28, "rev-vdW-DF2": 2.28, "RPBE": 2.27, "HSE06-D3(BJ)": 2.12, "ωB97M-V": 2.26}, {"member": "Ga", "note": "F* + Ga(NMe₂)₃ → NMe₂* + GaF(NMe₂)₂. NMe₂ is dimethylamide. The surface after is in the lowest form that was found with the ligand on that atom, and not the path's own. Its own record lists a doubt.", "r²SCAN+rVV10": 2.25, "rev-vdW-DF2": 2.21, "RPBE": 2.25, "HSE06-D3(BJ)": 2.1, "ωB97M-V": 2.24}], "agreement": {"margin": 0.03, "all methods but RPBE": {"on_each_member's_sign": {"agree": 3, "disagree": 0}, "on_each_pair's_order": {"agree": 2, "disagree": 0, "too_close_to_tell": 1}}, "all methods": {"on_each_member's_sign": {"agree": 3, "disagree": 0}, "on_each_pair's_order": {"agree": 2, "disagree": 0, "too_close_to_tell": 1}}, "rev-vdW-DF2 against r²SCAN+rVV10": {"on_each_member's_sign": {"agree": 3, "disagree": 0}, "on_each_pair's_order": {"agree": 2, "disagree": 0, "too_close_to_tell": 1}, "mean_difference": -0.0233, "mean_absolute_difference_as_percent_of_the_mean_size": 1.1, "mean_absolute_difference_in_changes_between_members_as_percent_of_their_mean_size": 8.7}, "HSE06-D3(BJ) against r²SCAN+rVV10": {"on_each_member's_sign": {"agree": 3, "disagree": 0}, "on_each_pair's_order": {"agree": 2, "disagree": 0, "too_close_to_tell": 1}, "mean_difference": -0.15, "mean_absolute_difference_as_percent_of_the_mean_size": 7.1, "mean_absolute_difference_in_changes_between_members_as_percent_of_their_mean_size": 4.3}, "ωB97M-V against r²SCAN+rVV10": {"on_each_member's_sign": {"agree": 3, "disagree": 0}, "on_each_pair's_order": {"agree": 2, "disagree": 0, "too_close_to_tell": 1}, "mean_difference": -0.0133, "mean_absolute_difference_as_percent_of_the_mean_size": 0.6, "mean_absolute_difference_in_changes_between_members_as_percent_of_their_mean_size": 2.2}, "RPBE against r²SCAN+rVV10": {"on_each_member's_sign": {"agree": 3, "disagree": 0}, "on_each_pair's_order": {"agree": 2, "disagree": 0, "too_close_to_tell": 1}, "mean_difference": 0.0133, "mean_absolute_difference_as_percent_of_the_mean_size": 0.9, "mean_absolute_difference_in_changes_between_members_as_percent_of_their_mean_size": 13.0}}}]}